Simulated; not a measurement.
{"material": "amorphous SiO₂/largely crystalline HfO₂ with an oxide layer of 75% Ga and 25% Ge", "family": "dipole layers between amorphous silica and largely crystalline hafnia", "design": {"dopant": "Ge", "codopant": "Ga", "share": 75}, "added_cations_1e14_per_cm2": {"Ga": 5.44, "Ge": 1.81}, "method": "Learned potentials made this structure. NEP89 quenched the two films, and PET-MAD relaxed them, and then, with every mass set to 25 u, melted the middle of the stack at 5000 K, held it at 3200 K for 4.5 ps, cooled it to 1400 K in 9 ps and then to 100 K, and relaxed it. r²SCAN at 500 eV (PAW, Γ point, dipole correction) then relaxed it for up to 12 steps, towards 0.12 eV/Å. Atoms tagged 0 stayed where the potentials put them, and those tagged 2 moved as one body. The undoped stacks' and crystalline oxides' values were calculated beforehand in the DFT code, with the same PAW files. A threshold shift is the vacuum step of a blank, which is the same stack with a layer of HfO₂, less this stack's.", "check_against_measurements": "This method missed its check: for six elements, differences between mean shifts were 0.32 V off, where 0.25 was allowed and predicting no change gives 0.44. That supports a large change's direction, and not its size. The other quantities are unchecked. No measured shift was compared for Ga. No measured shift was compared for Ge.", "limits": "There is no silicon channel, gate metal or fixed charge, and the layer was put at the interface by hand. The potentials have no explicit long-range electrostatics. PET-MAD's energies favour large dipoles more than r²SCAN's do, so it probably exaggerates differences between layers. The slab's free faces can set its gap. The melt's height is fixed by an assumed volume for each oxide, which the added thickness mostly repeats.", "note": "This is one small glass. Its step scatters from glass to glass by 0.6 to 1.2 V, depending on the layer, so only the mean of many is a prediction. A state's shares are as the DFT code divides it among the atoms, and another division would give other shares.", "zero_of_the_shifts": "The blank only adds HfO₂ to HfO₂, which should shift nothing, yet its vacuum step lies 0.26 ± 0.05 V from that of the stack with no layer, for an unknown cause. So the zero of these shifts is unsure by about that much, and those from the blank were mostly more negative than the measured ones.", "threshold_shift_of_all_cells_V": {"mean": 0.175, "standard_error": 0.072, "cells": 128, "mean_from_the_stack_with_no_layer": 0.44}, "r2SCAN": {"vacuum_step_hafnia_less_silica_eV": -0.57, "slab_gap_eV": 4.022, "highest_filled_state_shares": {"O": 0.94, "Si": 0.01, "Hf": 0.03, "Ga": 0.02, "Ge": 0.0}, "lowest_empty_state_shares": {"O": 0.59, "Si": 0.05, "Hf": 0.12, "Ga": 0.18, "Ge": 0.06}, "threshold_shift_V": -0.314, "largest_force_left_eV_per_angstrom": 0.105, "dopants": {"Ga": {"effective_coordination_number": 3.88, "oxygen_bond_angstrom": 1.85, "share_of_its_oxygens_on_Si": 0.3, "share_of_its_oxygens_on_Hf": 0.6}, "Ge": {"effective_coordination_number": 3.92, "oxygen_bond_angstrom": 1.757, "share_of_its_oxygens_on_Si": 0.0, "share_of_its_oxygens_on_Hf": 0.75}}, "Si_O_Si_bridges": 43, "oxygens_on_one_Si": 9, "O_O_bonds": 0}, "structure_from_the_learned_potentials": {"cell_angstrom": [10.5, 10.5, 29.0], "elements": "O Si O O O O Si O O O Si O O Si O O Si Si Si O O Si O O O Si Si O Si O O O Si O O Si Si O O Si O Si O Si O O O O Si Si O O Si O O Si O O Si O O O O O O O Si O O O Si O O O Hf O O O O O Hf O O Hf O O Hf O O O Hf O O O Hf O O O Hf O Hf O O O O O O O O O O O Hf O O Hf Hf Hf O O Hf O O Hf Hf Hf Hf Hf Hf Hf O O O Hf Hf Hf O O O O O O Hf O Ga O Ga Ga O O Ge Ga O Ga O O Ga O O O Ge O O O O", "tags": "010010001011001101110100101100110100100110001000000100100001011101101111112212221112112212212112212111222112122222112122222121222111111121111212111111111111111111111", "positions_angstrom": [[7.891, 5.193, 6.492], [9.313, 1.88, 10.714], [6.822, 0.282, 8.221], [1.609, 0.13, 8.172], [1.835, 1.956, 10.384], [0.536, 1.276, 6.05], [8.693, 3.921, 7.156], [8.406, 7.182, 8.193], [4.256, 0.681, 12.701], [0.491, 7.145, 8.085], [8.881, 4.639, 10.264], [7.859, 1.864, 10.005], [2.058, 3.404, 5.542], [9.74, 7.282, 9.131], [9.67, 6.154, 10.398], [7.115, 8.824, 10.018], [4.563, 2.6, 8.43], [4.37, 0.678, 14.326], [3.923, 4.479, 12.892], [7.407, 4.901, 10.74], [5.439, 8.671, 7.925], [9.92, 7.71, 11.573], [3.94, 5.146, 5.403], [1.858, 6.798, 5.812], [2.744, 7.094, 10.169], [4.308, 0.776, 6.101], [5.934, 5.492, 10.994], [0.722, 7.472, 12.387], [6.03, 9.64, 9.075], [7.02, 7.79, 6.019], [6.13, 9.41, 12.376], [4.174, 2.607, 9.968], [7.302, 1.797, 8.487], [10.004, 8.504, 10.148], [4.41, 7.724, 5.657], [0.564, 7.515, 6.489], [6.985, 8.317, 11.566], [9.622, 7.086, 5.861], [4.414, 2.258, 5.353], [2.822, 3.222, 10.583], [9.254, 1.125, 12.13], [1.221, 1.483, 8.974], [6.127, 2.892, 8.528], [3.434, 6.524, 6.139], [5.292, 4.479, 12.048], [3.928, 3.719, 7.476], [5.436, 10.142, 5.744], [4.317, 1.161, 7.693], [8.194, 6.815, 6.612], [3.628, 3.622, 5.887], [8.135, 2.38, 7.203], [3.308, 1.693, 15.113], [0.884, 2.815, 6.471], [3.536, 6.479, 7.749], [10.186, 1.266, 9.483], [1.424, 10.497, 6.55], [8.848, 4.271, 8.716], [2.868, 0.084, 5.814], [5.616, 8.594, 6.308], [9.682, 3.476, 11.021], [0.703, 9.109, 6.231], [6.149, 6.949, 11.634], [2.893, 3.462, 12.164], [4.918, 10.14, 10.182], [10.112, 3.799, 6.382], [2.558, 4.597, 9.744], [3.425, 5.952, 9.302], [1.507, 2.741, 7.987], [4.997, 5.626, 9.69], [8.479, 7.995, 12.205], [4.63, 9.869, 11.802], [3.481, 8.838, 12.129], [1.371, 0.763, 17.442], [6.486, 6.309, 20.079], [10.091, 0.713, 22.118], [8.343, 10.097, 21.831], [10.145, 6.235, 20.032], [6.591, 9.775, 23.643], [8.342, 7.373, 21.639], [8.339, 2.123, 21.631], [8.275, 7.53, 19.608], [6.143, 4.35, 16.541], [9.01, 3.245, 17.504], [4.84, 8.627, 23.22], [1.701, 8.838, 17.932], [4.024, 1.805, 17.656], [1.34, 8.629, 23.224], [1.34, 4.85, 21.834], [8.69, 0.566, 15.116], [4.84, 10.098, 21.828], [8.34, 3.374, 23.218], [2.862, 6.117, 19.861], [8.341, 4.848, 21.831], [6.973, 9.236, 16.213], [8.32, 2.004, 19.2], [3.092, 2.082, 23.587], [3.095, 7.333, 23.596], [1.961, 6.704, 15.235], [6.59, 5.962, 22.122], [3.102, 4.365, 16.662], [2.045, 2.458, 16.513], [1.528, 3.454, 18.507], [4.838, 4.85, 21.832], [6.587, 7.334, 23.591], [6.59, 2.082, 23.585], [3.1, 8.807, 19.934], [4.262, 9.747, 15.054], [4.837, 7.374, 21.636], [3.224, 1.105, 19.997], [4.838, 2.124, 21.631], [10.087, 2.081, 23.59], [1.34, 10.099, 21.831], [3.09, 0.713, 22.116], [1.337, 7.376, 21.641], [4.652, 9.413, 17.965], [9.901, 4.9, 18.404], [8.342, 8.626, 23.222], [10.391, 9.736, 17.523], [3.089, 9.775, 23.644], [1.337, 2.126, 21.634], [4.839, 3.374, 23.217], [10.092, 9.773, 23.647], [10.088, 7.331, 23.599], [1.406, 7.573, 19.533], [10.09, 5.964, 22.125], [5.147, 2.764, 16.054], [1.339, 3.376, 23.22], [6.592, 0.711, 22.116], [3.089, 5.964, 22.124], [5.186, 8.434, 16.225], [6.807, 8.792, 19.511], [1.114, 6.195, 17.921], [6.61, 1.005, 19.97], [6.257, 5.123, 18.328], [5.02, 7.964, 19.574], [5.059, 2.218, 19.482], [6.59, 4.522, 23.645], [6.845, 3.434, 19.334], [9.741, 3.515, 19.861], [10.158, 0.958, 19.904], [4.506, 4.137, 19.033], [10.09, 4.522, 23.647], [3.007, 10.332, 18.46], [3.088, 4.522, 23.647], [2.878, 4.834, 18.494], [8.358, 3.356, 14.266], [8.652, 1.693, 13.724], [3.504, 5.69, 15.249], [6.6, 1.681, 17.159], [9.971, 5.343, 16.228], [0.585, 6.722, 16.223], [0.772, 2.436, 19.863], [8.692, 0.352, 17.796], [2.566, 7.317, 11.964], [8.205, 6.012, 18.225], [4.226, 4.101, 14.427], [9.393, 3.615, 15.706], [4.876, 6.83, 15.229], [3.224, 5.934, 12.99], [9.966, 8.624, 19.14], [7.515, 0.38, 16.412], [5.089, 6.845, 17.919], [0.525, 2.819, 15.458], [5.785, 1.44, 14.685], [10.204, 8.235, 16.24]]}, "structure_after_r2SCAN": {"cell_angstrom": [10.5, 10.5, 29.0], "elements": "O Si O O O O Si O O O Si O O Si O O Si Si Si O O Si O O O Si Si O Si O O O Si O O Si Si O O Si O Si O Si O O O O Si Si O O Si O O Si O O Si O O O O O O O Si O O O Si O O O Hf O O O O O Hf O O Hf O O Hf O O O Hf O O O Hf O O O Hf O Hf O O O O O O O O O O O Hf O O Hf Hf Hf O O Hf O O Hf Hf Hf Hf Hf Hf Hf O O O Hf Hf Hf O O O O O O Hf O Ga O Ga Ga O O Ge Ga O Ga O O Ga O O O Ge O O O O", "tags": "010010001011001101110100101100110100100110001000000100100001011101101111112212221112112212212112212111222112122222112122222121222111111121111212111111111111111111111", "positions_angstrom": [[7.891, 5.193, 6.492], [9.317, 1.91, 10.707], [6.822, 0.282, 8.221], [1.609, 0.13, 8.172], [1.823, 2.021, 10.379], [0.536, 1.276, 6.05], [8.693, 3.921, 7.156], [8.406, 7.182, 8.193], [4.356, 0.924, 12.568], [0.491, 7.145, 8.085], [8.88, 4.674, 10.254], [7.863, 1.865, 10.004], [2.058, 3.404, 5.542], [9.74, 7.282, 9.131], [9.684, 6.175, 10.396], [7.098, 8.822, 10.023], [4.563, 2.6, 8.43], [4.554, 1.09, 14.18], [3.926, 4.635, 12.842], [7.408, 4.975, 10.705], [5.439, 8.671, 7.925], [9.904, 7.814, 11.564], [3.94, 5.146, 5.403], [1.858, 6.798, 5.812], [2.777, 7.202, 10.151], [4.308, 0.776, 6.101], [5.942, 5.569, 10.971], [0.724, 7.614, 12.352], [6.03, 9.64, 9.075], [7.02, 7.79, 6.019], [6.115, 9.493, 12.365], [4.159, 2.637, 9.964], [7.302, 1.797, 8.487], [9.969, 8.543, 10.11], [4.41, 7.724, 5.657], [0.564, 7.515, 6.489], [6.958, 8.372, 11.587], [9.622, 7.086, 5.861], [4.414, 2.258, 5.353], [2.827, 3.278, 10.6], [9.304, 1.198, 12.146], [1.221, 1.483, 8.974], [6.127, 2.892, 8.528], [3.434, 6.524, 6.139], [5.264, 4.519, 11.957], [3.928, 3.719, 7.476], [5.436, 10.142, 5.744], [4.317, 1.161, 7.693], [8.194, 6.815, 6.612], [3.628, 3.622, 5.887], [8.135, 2.38, 7.203], [3.531, 2.106, 15.001], [0.884, 2.815, 6.471], [3.536, 6.479, 7.749], [10.189, 1.275, 9.483], [1.424, 10.497, 6.55], [8.848, 4.271, 8.716], [2.868, 0.084, 5.814], [5.616, 8.594, 6.308], [9.67, 3.508, 11.011], [0.703, 9.109, 6.231], [6.143, 6.995, 11.684], [2.888, 3.57, 12.183], [4.926, 10.188, 10.152], [10.112, 3.799, 6.382], [2.592, 4.667, 9.765], [3.442, 6.025, 9.314], [1.507, 2.741, 7.987], [5.028, 5.743, 9.659], [8.469, 8.078, 12.206], [4.642, 10.02, 11.786], [3.427, 9.066, 12.131], [1.596, 1.408, 17.276], [6.681, 6.953, 19.893], [10.288, 1.413, 21.952], [8.541, 10.797, 21.665], [10.343, 6.901, 19.858], [6.789, 10.475, 23.476], [8.539, 8.073, 21.473], [8.536, 2.824, 21.465], [8.476, 8.179, 19.42], [6.335, 4.842, 16.395], [9.267, 3.822, 17.348], [5.038, 9.328, 23.054], [1.915, 9.483, 17.737], [4.307, 2.43, 17.49], [1.537, 9.329, 23.057], [1.537, 5.551, 21.667], [9.12, 0.93, 15.19], [5.037, 10.798, 21.662], [8.537, 4.074, 23.051], [3.067, 6.803, 19.677], [8.538, 5.548, 21.665], [7.222, 9.677, 16.109], [8.549, 2.631, 19.073], [3.289, 2.782, 23.421], [3.292, 8.033, 23.43], [2.207, 7.285, 15.039], [6.788, 6.662, 21.956], [3.241, 5.03, 16.528], [2.315, 3.081, 16.349], [1.755, 4.089, 18.348], [5.036, 5.55, 21.666], [6.784, 8.034, 23.424], [6.787, 2.782, 23.419], [3.297, 9.474, 19.763], [4.465, 10.177, 14.931], [5.034, 8.075, 21.47], [3.437, 1.76, 19.822], [5.036, 2.824, 21.465], [10.284, 2.781, 23.424], [1.537, 10.799, 21.664], [3.287, 1.413, 21.95], [1.534, 8.077, 21.475], [4.841, 9.977, 17.754], [10.105, 5.541, 18.224], [8.539, 9.327, 23.056], [10.641, 10.348, 17.226], [3.286, 10.475, 23.477], [1.534, 2.826, 21.467], [5.036, 4.074, 23.051], [10.289, 10.474, 23.48], [10.285, 8.031, 23.433], [1.575, 8.242, 19.351], [10.287, 6.664, 21.959], [5.459, 3.196, 15.861], [1.536, 4.077, 23.053], [6.79, 1.411, 21.949], [3.286, 6.665, 21.958], [5.418, 8.884, 16.074], [6.992, 9.422, 19.316], [1.292, 6.844, 17.738], [6.803, 1.675, 19.806], [6.469, 5.722, 18.134], [5.209, 8.582, 19.393], [5.246, 2.899, 19.355], [6.787, 5.223, 23.479], [7.057, 4.058, 19.132], [9.943, 4.201, 19.706], [10.361, 1.651, 19.786], [4.704, 4.801, 18.903], [10.287, 5.222, 23.481], [3.24, 10.957, 18.29], [3.286, 5.223, 23.481], [3.082, 5.497, 18.338], [8.632, 3.665, 14.149], [8.953, 1.978, 13.732], [3.713, 6.192, 15.059], [6.905, 2.17, 16.9], [10.193, 5.902, 16.025], [0.814, 7.286, 16.008], [0.975, 3.122, 19.705], [8.927, 0.874, 17.782], [2.568, 7.516, 11.929], [8.403, 6.636, 18.042], [4.366, 4.46, 14.377], [9.672, 4.135, 15.551], [5.107, 7.305, 15.015], [3.269, 6.113, 12.894], [10.174, 9.24, 18.87], [7.81, 0.786, 16.389], [5.276, 7.429, 17.73], [0.818, 3.398, 15.253], [5.983, 1.864, 14.418], [10.452, 8.803, 15.997]]}, "run_times": ["melt and quench of 2 cells with the learned potential PET-MAD, 64 runs (165 atoms): 2,608 to 5,691 s each on 4 vCPUs (AMD EPYC, Intel Xeon).", "r²SCAN relaxation, 128 runs (165 atoms): 103 to 816 s each on 16 vCPUs (AMD EPYC, Intel Xeon).", "HSE06 single point, 4 runs (165 atoms): 396 to 759 s each on 16 vCPUs (AMD EPYC)."]}